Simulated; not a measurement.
{"formula": "AuAlS2", "space_group": "R-3m", "property": "dielectric response", "method": {"name": "r²SCAN perturbation theory, at 0 K", "program": "dft"}, "notes": ["The indices and the reflectance, at normal incidence, hold well below the gap and above the vibrations, and the polarisability is by Clausius and Mossotti's relation. A single permittivity is a mean over directions, and the single index and the reflectance follow from the mean electronic permittivity. The principal indices are listed lowest first, and the birefringence is their spread.", "Tensors have x along a and y in the plane of a and b, and a Born tensor is that of the atom at its site's listed position, with a row for each direction of the field.", "The listed frequencies are harmonic, at Γ and transverse, with each degenerate set given once. Stability away from Γ wasn't calculated.", "The values leave out spin–orbit coupling.", "The remaining notes are on the crystal's structure and ground state.", "The gap in r²SCAN is typically 20 to 30% too narrow, by our tests."], "caution": "Some of these results are doubtful; see the notes after them.", "structure": {"cell": {"a": 3.541, "c": 21.426}, "sites": [["Au", "3a", 0, 0, 0], ["Al", "3b", 0, 0, 0.5], ["S", "6c", 0, 0, 0.1074]], "relaxed_in": "r²SCAN", "starting_structure": "a calculated one from the Open Quantum Materials Database"}, "values": {"static_permittivity": 9.71, "electronic_permittivity": 7.03, "ionic_permittivity": 2.68, "refractive_index": 2.65, "principal_refractive_indices": [2.526, 2.526, 2.889], "birefringence": 0.363, "reflectance_below_the_gap": 0.205, "electronic_polarisability_Å3_per_formula_unit": 12.4, "static_permittivity_tensor": [[9.74, 0, 0], [0, 9.74, 0], [0, 0, 9.66]], "electronic_permittivity_tensor": [[6.38, 0, 0], [0, 6.38, 0], [0, 0, 8.35]], "born_charges_e": [{"site": "Au", "mean": 0.41, "tensor": [[0.22, 0, 0], [0, 0.22, 0], [0, 0, 0.8]]}, {"site": "Al", "mean": 3.14, "tensor": [[3.38, 0, 0], [0, 3.38, 0], [0, 0, 2.65]]}, {"site": "S", "mean": -1.77, "tensor": [[-1.8, 0, 0], [0, -1.8, 0], [0, 0, -1.72]]}], "infrared_active_frequencies_cm-1": [92, 269, 351, 469], "permittivity_that_each_adds": [0.11, 0.01, 2.13, 0.43], "other_optical_frequencies_cm-1": [207, 448], "highest_polar_longitudinal_frequency_cm-1": 504}, "ground_state": {"method": "r²SCAN", "program": "dft", "energy_above_hull_meV_per_atom": 0, "magnetic_order": "none"}, "notes_on_the_results": {"notes": ["The k-mesh may be coarse for the vibrations. It wasn't refined further, since a small error in their forces would change the static permittivity by under 4%.", "Of the 2.68 that the ions add to the mean permittivity, 2.13 comes from the vibration at 351 cm⁻¹ (kinetic energy 63% Al and 37% S) and 0.43 from that at 469 cm⁻¹ (51% Al and 48% S). The lowest vibration that adds 0.1 or more is at 92 cm⁻¹ (41% S, 31% Au and 28% Al), and adds 0.11. The polar vibrations' mean frequency, weighted by what each adds and taken over inverse squares, is 288 cm⁻¹.", "The lowest optical vibration's kinetic energy is 41% S, 31% Au and 28% Al, and the highest one's 51% Al and 48% S.", "The structure's symmetry forbids piezoelectricity."], "on_the_method": {"known_error": "In our tests against measurements, in r²SCAN, electronic permittivities over 5, in transition metals' compounds, were typically 16% too high (12 crystals), and static ones under 20 in those compounds were 13% off (10, mostly measured at room temperature)."}}, "run_times": {"this_property": ["r²SCAN DFPT Γ-point phonons, permittivity and Born charges with their ground state (4 atoms, 242 k-points, further k-points of its own for the field's response): 26 s on 4 vCPUs (AMD EPYC)."]}}